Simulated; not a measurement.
{"formula": "HfZrSe6", "space_group": "Pm", "property": "electric field gradients and quadrupole couplings", "method": {"name": "r²SCAN+rVV10", "program": "dft", "known_error": "In our tests on 74 crystals, 83 quadrupole couplings of various elements lay typically 10% from the measured ones, and within 25% four times in five, though small ones can be far off."}, "notes": ["The gradients are for atoms at rest. Vzz is the tensor's principal value of largest size. A coupling is the size of eQVzz/h, for the isotope's tabulated quadrupole moment Q (Stone, IAEA, INDC(NDS)-0833, 2021). A site's number counts its element's sites in the structure's order.", "Spin–orbit coupling is left out, which can move the gradients at and beside Hf. In our tests it moved some heavy elements' by next to nothing, and Bi's in Bi₂Se₃ by over half."], "caution": "The crystal's structure or ground state is in some doubt; see the notes after the results.", "values": {"sites": {"Hf": {"Vzz_1e21_V_per_m2": 3.67, "asymmetry": 0.53, "Vzz_axis": "at 87° to its shortest bond (to Se)", "isotope": "177Hf", "quadrupole_coupling_size_MHz": 299, "highest_NQR_line_MHz": 62.2}, "Zr": {"Vzz_1e21_V_per_m2": 0.85, "asymmetry": 0.45, "isotope": "91Zr", "quadrupole_coupling_size_MHz": 3.6, "highest_NQR_line_MHz": 1.04}, "Se1": {"Vzz_1e21_V_per_m2": 49.3, "asymmetry": 0.06}, "Se2": {"Vzz_1e21_V_per_m2": -4.53, "asymmetry": 0.67}, "Se3": {"Vzz_1e21_V_per_m2": 49.9, "asymmetry": 0.06}, "Se4": {"Vzz_1e21_V_per_m2": 50.3, "asymmetry": 0.09}, "Se5": {"Vzz_1e21_V_per_m2": 50.7, "asymmetry": 0.08}, "Se6": {"Vzz_1e21_V_per_m2": -4.28, "asymmetry": 0.65}}}, "structure": {"cell": {"a": 5.421, "b": 3.744, "c": 9.48, "beta": 97.62}, "sites": [["Hf", "1a", 0, 0, 0], ["Zr", "1b", 0.4282, 0.5, 0.687], ["Se", "1a", 0.1682, 0, 0.5161], ["Se", "1a", 0.4775, 0, 0.8987], ["Se", "1a", 0.6003, 0, 0.5107], ["Se", "1b", 0.26, 0.5, 0.1687], ["Se", "1b", 0.8263, 0.5, 0.174], ["Se", "1b", 0.9518, 0.5, 0.7913]], "relaxed_in": "r²SCAN+rVV10", "starting_structure": "a calculated one from the Open Quantum Materials Database"}, "ground_state": {"method": "r²SCAN+rVV10", "program": "dft", "energy_above_hull_meV_per_atom": 0, "magnetic_order": "none"}, "notes_on_the_results": {"notes": ["The remaining notes are on the crystal's structure and ground state.", "At its size, the gap in r²SCAN+rVV10 is typically 20 to 40% too narrow, by our tests, and can be under half the real one."]}, "run_times": {"this_property": ["r²SCAN+rVV10 single point with electric field gradients (8 atoms, 210 k-points): 41 s on 4 vCPUs (AMD EPYC)."]}}